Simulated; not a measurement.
{"molecule": "MoMe3", "what": "How trimethylmolybdenum ionises, takes up an electron and breaks into ions, in the gas", "formula": "C3H9Mo", "ligands": {"Me": "methyl"}, "about": "Each species is calculated as one molecule in vacuum, in its lowest form found. Molecules are chosen to fill series, and some have never been made.", "series": ["The ions of MMe3, in the gas", "The ions of MoX3, in the gas", "The ions of MoCp₃₋ₙMeₙ, in the gas", "The ions of MoMeₙ, in the gas", "The ions of MoMe₃₋ₙFₙ, in the gas", "The ions of MoMe₃₋ₙClₙ, in the gas", "Ions by the loss of Me from MMe3, in the gas", "Ions by the loss of X from MoX3, in the gas", "Ions by the loss of Me from MoCp₃₋ₙMeₙ, in the gas", "Ions by the loss of Me from MoMeₙ, in the gas"], "method": {"program": "PySCF 2.15.1, with density fitting. Our own code converges most of its orbitals, by direct minimisation, moves the atoms, and does some of its sums in a faster order.", "structures": "Relaxed in ωB97X-D3(BJ) and def2-TZVP (def2-SVP on C and H past 12 atoms), with core potentials beyond Kr, and with diffuse s and p functions for an anion. Differences of its forces gave the harmonic vibrations. Hirshfeld's charges and spins rest on spherical, spin-restricted Hartree–Fock atoms in their ground configurations, with fractional fillings.", "search": "A neutral's shapes, conformers and spins were searched with the learned potential OrbMol-v2, and then with DFT. Each ion was relaxed in its likely spins, first in def2-SVP, from the neutral's structure, from forms that the potential proposed and, with up to 8 atoms, from stretched and bent ones. It's the lowest form that any start reached, even if its bonds changed. Other isomers weren't searched for, and may lie lower.", "energies": "Differences of single points on those structures, with all electrons and scalar relativity (X2C), in x2c-TZVPPall with diffuse s, p and d functions (on H, x2c-TZVPall with a diffuse s). Each electronic state is the lowest found in ωB97X-D3(BJ), and the other methods start from it. Open shells are unrestricted, and so is a singlet where that was found to lower it. The main method is ωB97M-V, whose VV10 term is added after convergence, and B2GP-PLYP is a double hybrid. Each species has the spin that is lowest in ωB97M-V, unless all three other functionals put another lower. PBE0, and r²SCAN more so, tend to spread a hole or an extra electron too widely, which makes such ions too stable. An anion counts only if it holds its electron, in ωB97M-V and at its own structure, since the energy of one that doesn't depends on the basis.", "CCSD(T)": "On BHandHLYP's determinant of the same state, in x2c-QZVPPall with diffuse s to f functions (on H, x2c-TZVPPall with diffuse s and p). The empty orbitals are cut to the natural ones with fillings over about 10⁻⁴, and MP2 adds the rest. The valence is correlated, with the outer core of groups 1 to 12 and the filled d shell of groups 13 and 14. It isn't extrapolated to a complete basis.", "shared_terms": "Every method's value includes the same spin–orbit shift, from two-component X2C with Boettger's screening, in a split-valence basis, with 30% exact and 70% non-collinear Slater exchange, whose spin part is scaled where a transition metal's spin would otherwise change. In tests that scaling itself lowered a state by up to 0.14 eV (2% of an ionisation energy), and which states had it isn't recorded. The shift can also miss much of a degenerate level's lowering, which matters most in small radicals of heavy metals. Adiabatic values and thresholds are for 0 K, with the same unscaled zero-point energies. Vertical ones have none. An affinity is positive where the anion lies below the neutral.", "neutrals_whose_search_was_refined_in_PBE0-D3(BJ)_in_dft": ["MoMe3", "CH3"]}, "checks_against_measurements": ["On 24 measured vertical ionisation energies of transition metals' compounds (d⁰ and d¹⁰ halides and oxides, metallocenes and two carbonyls), ωB97M-V is off by a mean of 0.22 eV (2.3%), which passes the limit of 5% that was set beforehand, as do its trends. It had no case like this one, so this counts as unchecked.", "On 23 measured adiabatic ionisation energies of transition metals' compounds (small oxides, carbonyls, Cp compounds and three monofluorides), ωB97M-V is off by a mean of 0.22 eV (2.9%), which passes the limit of 5% that was set beforehand, as do its trends. It had no case like this one, so this counts as unchecked.", "On 36 measured adiabatic electron affinities of transition metals' compounds (mostly oxides and carbonyls, with only two halides), ωB97M-V is off by a mean of 0.20 eV (9.8%), which passes the limit of 12% that was set beforehand, as do its trends. It had no case like this one, so this counts as unchecked.", "On 14 measured vertical detachment energies (two thirds of them of metal halides' closed-shell anions), ωB97M-V is off by a mean of 0.13 eV (2.7%), but that is too few to judge. It gave no value for 1 more. Its mean signed error is -2.0%, and its largest is 0.22 eV. Its differences between related molecules are 17% off, and 5 of the 5 that are clearly not zero have the right sign. The other methods' mean errors are PBE0-D3(BJ) 11.1% on 14, r²SCAN-D4 15.0% on 14, B2GP-PLYP-D3(BJ) 5.4% on 14, CCSD(T) 1.2% on 14.", "On 16 measured thresholds of dissociative ionisation (of halomethanes, three hydrides and three carbonyls), ωB97M-V is off by a mean of 0.25 eV (2.1%), which passes the limit of 3% that was set beforehand, as do its trends. It had no case like this one, so this counts as unchecked.", "Vertical affinities and the other thresholds have no check of their own."], "check_of_the_search": "120 of these molecules, of up to 25 atoms, were drawn at random and calculated again from other starts, with twice the search. Of 63 main-group ones, 59 kept their ionisation energies and adiabatic affinity within 0.05 eV (about 0.5% of an ionisation energy), and in 1 a value changed by over 0.2 eV or only one search found the ion. Of 57 with a transition metal, 54 kept their ionisation energies and adiabatic affinity within 0.05 eV (about 0.5% of an ionisation energy), and in none a value changed by over 0.2 eV or only one search found the ion.", "check_in_a_second_code": "Psi4 1.11 repeated ωB97M-V's single points for 56 small molecules drawn at random, from its own first guess and with no search for the electronic state. Of 99 adiabatic ionisation energies and affinities, 88 agree within 0.02 eV (about 0.2% of an ionisation energy, or 1% of an affinity), and 9 differ by over 0.1 eV. In 8 of those Psi4's total energies are the higher, as they would be if it stopped in a higher state. The median difference is 0.3 meV. ", "doubts": ["Some of these results are doubtful; see the notes after them."], "ionisation": {"vertical_ionisation_energy": {"eV": {"ωB97M-V": 7.64, "PBE0-D3(BJ)": 7.64, "r²SCAN-D4": 7.59, "B2GP-PLYP-D3(BJ)": 7.62, "CCSD(T)": 7.72}, "agreement": "They agree on its sign, and span 0.13 eV (2% of ωB97M-V's).", "of_which_eV": {"spin–orbit": -0.02}}, "adiabatic_ionisation_energy": {"eV": {"ωB97M-V": 7.43, "PBE0-D3(BJ)": 7.43, "r²SCAN-D4": 7.39, "B2GP-PLYP-D3(BJ)": 7.4, "CCSD(T)": 7.5}, "agreement": "They agree on its sign, and span 0.11 eV (1% of ωB97M-V's).", "of_which_eV": {"zero-point": -0.01, "spin–orbit": 0.0}}, "the_ion's_relaxation_from_the_neutral's_structure_in_ωB97M-V_eV": -0.22, "the_orbital_that_is_emptied_in_ωB97M-V": {"percent_on": {"Mo 4d": 70, "Mo 5s": 17, "C 2p": 9}, "rms_radius_Å": 1.4, "without_that_electron_it_is_a": "triplet"}}, "attachment": {"vertical_electron_affinity": {"eV": {"ωB97M-V": 0.15, "PBE0-D3(BJ)": 0.11, "r²SCAN-D4": 0.14, "B2GP-PLYP-D3(BJ)": 0.05, "CCSD(T)": 0.26}, "agreement": "They leave its sign open, as one is within 0.05 eV of zero, and span 0.21 eV (140% of ωB97M-V's).", "of_which_eV": {"spin–orbit": 0.0}}, "adiabatic_electron_affinity": {"eV": {"ωB97M-V": 0.36, "PBE0-D3(BJ)": 0.26, "r²SCAN-D4": 0.15, "B2GP-PLYP-D3(BJ)": 0.27, "CCSD(T)": 0.45}, "agreement": "They agree on its sign, and span 0.30 eV (83% of ωB97M-V's).", "of_which_eV": {"zero-point": 0.09, "spin–orbit": 0.0}}, "anion's_vertical_detachment_energy": {"eV": {"ωB97M-V": 1.23, "PBE0-D3(BJ)": 1.19, "r²SCAN-D4": 1.1, "B2GP-PLYP-D3(BJ)": 1.21, "CCSD(T)": 1.31}, "agreement": "They agree on its sign, and span 0.21 eV (17% of ωB97M-V's).", "of_which_eV": {"spin–orbit": 0.0}}, "the_ion's_relaxation_from_the_neutral's_structure_in_ωB97M-V_eV": -0.12, "the_extra_electron's_orbital_in_the_relaxed_anion_in_ωB97M-V": {"percent_on": {"Mo 4d": 59, "C 2p": 21, "Mo 5s": 10, "H 1s": 5}, "rms_radius_Å": 1.8, "without_that_electron_it_is_a": "quartet"}}, "breaking": {"a_threshold_is": "The least energy that an electron has to bring, for two parts at rest in their lowest forms. An ion can appear later than that, since no barrier or rate of breaking is calculated, and attachment happens only at the molecule's resonances, which aren't calculated either. A negative threshold means that the step gives out energy. To break a bond into neutrals or an ion pair, an electron usually has to excite the molecule first, which can take several eV more than the energy given. Only the breaks that are listed were calculated, and another, such as one within a ligand or the loss of H2 or HX, may need less.", "breaks": [{"parts": [{"species": "MoMe2", "name": "dimethylmolybdenum", "spins": {"MoMe2": "quintet", "MoMe2⁺": "quartet", "MoMe2⁻": "sextet"}, "in_ωB97M-V_eV": {"adiabatic ionisation energy": 7.31, "adiabatic electron affinity": 0.53}}, {"species": "CH3", "name": "methyl radical", "spins": {"CH3": "doublet", "CH3⁺": "singlet", "CH3⁻": "singlet"}, "in_ωB97M-V_eV": {"adiabatic ionisation energy": 9.74, "adiabatic electron affinity": 0.05}}], "thresholds": [{"bond dissociation energy at 0 K": "MoMe3 → MoMe2 + CH3", "eV": {"ωB97M-V": 2.51, "PBE0-D3(BJ)": 2.45, "r²SCAN-D4": 2.38, "B2GP-PLYP-D3(BJ)": 2.48, "CCSD(T)": 2.48}, "agreement": "They agree on its sign, and span 0.13 eV (5% of ωB97M-V's).", "of_which_eV": {"zero-point": -0.14, "spin–orbit": 0.0}}, {"dissociative ionisation": "e⁻ + MoMe3 → MoMe2⁺ + CH3 + 2 e⁻", "eV": {"ωB97M-V": 9.81, "PBE0-D3(BJ)": 9.85, "r²SCAN-D4": 9.91, "B2GP-PLYP-D3(BJ)": 9.86, "CCSD(T)": 9.97}, "agreement": "They agree on its sign, and span 0.16 eV (2% of ωB97M-V's).", "of_which_eV": {"zero-point": -0.14, "spin–orbit": -0.01}, "dissociation_energy_of_MoMe3⁺_into_these_in_ωB97M-V_eV": 2.39}, {"dissociative ionisation": "e⁻ + MoMe3 → MoMe2 + CH3⁺ + 2 e⁻", "eV": {"ωB97M-V": 12.24, "PBE0-D3(BJ)": 12.44, "r²SCAN-D4": 12.53, "B2GP-PLYP-D3(BJ)": 12.26, "CCSD(T)": 12.29}, "agreement": "They agree on its sign, and span 0.29 eV (2% of ωB97M-V's).", "of_which_eV": {"zero-point": -0.1, "spin–orbit": 0.0}, "dissociation_energy_of_MoMe3⁺_into_these_in_ωB97M-V_eV": 4.81}, {"dissociative attachment": "e⁻ + MoMe3 → MoMe2⁻ + CH3", "eV": {"ωB97M-V": 1.98, "PBE0-D3(BJ)": 1.98, "r²SCAN-D4": 2.02, "B2GP-PLYP-D3(BJ)": 2.01, "CCSD(T)": 1.83}, "agreement": "They agree on its sign, and span 0.19 eV (10% of ωB97M-V's).", "of_which_eV": {"zero-point": -0.23, "spin–orbit": 0.0}, "dissociation_energy_of_MoMe3⁻_into_these_in_ωB97M-V_eV": 2.34}, {"dissociative attachment": "e⁻ + MoMe3 → MoMe2 + CH3⁻", "eV": {"ωB97M-V": 2.45, "PBE0-D3(BJ)": 2.52, "r²SCAN-D4": 2.51, "B2GP-PLYP-D3(BJ)": 2.53, "CCSD(T)": 2.43}, "agreement": "They agree on its sign, and span 0.10 eV (4% of ωB97M-V's).", "of_which_eV": {"zero-point": -0.17, "spin–orbit": 0.0}, "dissociation_energy_of_MoMe3⁻_into_these_in_ωB97M-V_eV": 2.81}, {"ion pair": "e⁻ + MoMe3 → MoMe2⁺ + CH3⁻ + e⁻", "eV": {"ωB97M-V": 9.76, "PBE0-D3(BJ)": 9.93, "r²SCAN-D4": 10.04, "B2GP-PLYP-D3(BJ)": 9.91, "CCSD(T)": 9.92}, "agreement": "They agree on its sign, and span 0.28 eV (3% of ωB97M-V's).", "of_which_eV": {"zero-point": -0.17, "spin–orbit": -0.01}}]}], "notes": ["In ωB97M-V the lowest dissociative ionisation here is e⁻ + MoMe3 → MoMe2⁺ + CH3 + 2 e⁻, at 9.81 eV. It's the lowest in the other methods too.", "In ωB97M-V the lowest dissociative attachment here is e⁻ + MoMe3 → MoMe2⁻ + CH3, at 1.98 eV. It's the lowest in the other methods too."]}, "structures": [{"species": "MoMe3", "spin": "quartet", "⟨S²⟩_in_ωB97M-V": 3.77, "spins_relaxed": ["doublet", "quartet"], "in_ωB97X-D3(BJ)": {"parts": [{"part": "Mo", "count": 1, "Hirshfeld_charge_e": 0.56, "Hirshfeld_spin": 2.79}, {"part": "Me", "count": 3, "distances_Å": {"Mo–C": 2.097}, "Hirshfeld_charge_e": -0.19, "Hirshfeld_spin": 0.07}], "angles_degrees": {"C–Mo–C": [114]}, "zero_point_energy_eV": 2.823, "atoms_Å": "Mo 0.000 0.000 0.000; C -1.655 -0.810 1.001; H -1.415 -1.161 2.021; H -2.059 -1.668 0.428; H -2.459 -0.052 1.076; C 0.696 1.808 0.804; H -0.144 2.522 0.912; H 1.435 2.265 0.117; H 1.174 1.686 1.793; C 1.510 -1.388 -0.436; H 2.007 -1.786 0.466; H 1.086 -2.241 -1.003; H 2.282 -0.915 -1.076"}}, {"species": "MoMe3⁺", "spin": "triplet", "⟨S²⟩_in_ωB97M-V": 2.02, "spins_relaxed": ["singlet", "triplet", "quintet"], "electronic_energies_of_other_low_spins_over_this_one_eV": {"singlet": {"ωB97M-V": 0.24, "PBE0-D3(BJ)": 0.26, "r²SCAN-D4": 0.23, "B2GP-PLYP-D3(BJ)": 0.22, "note": "This is a mixture of spins (⟨S²⟩ is 1.00 in ωB97M-V), so the pure singlet's gap may differ much. It's probably about twice as large."}}, "starts_relaxed": {"by the learned potential": 36, "by DFT": 5}, "in_ωB97X-D3(BJ)": {"parts": [{"part": "Mo", "count": 1, "Hirshfeld_charge_e": 0.92, "Hirshfeld_spin": 1.84}, {"part": "Me", "count": 1, "distances_Å": {"Mo–C": 1.982}, "Hirshfeld_charge_e": 0.07, "Hirshfeld_spin": 0.04}, {"part": "Me", "count": 2, "distances_Å": {"Mo–C": 2.042}, "Hirshfeld_charge_e": 0.0, "Hirshfeld_spin": 0.06}], "angles_degrees": {"C–Mo–C": [108, 111]}, "zero_point_energy_eV": 2.817, "atoms_Å": "Mo 0.000 0.000 0.000; C -1.474 -0.791 1.063; H -0.663 -0.899 1.856; H -1.842 -1.798 0.808; H -2.262 -0.133 1.465; C 0.754 1.654 0.931; H 0.004 2.454 0.751; H 1.707 1.950 0.454; H 0.914 1.538 2.015; C 1.516 -1.347 -0.243; H 1.794 -1.896 0.672; H 1.145 -2.064 -1.006; H 2.411 -0.836 -0.644"}}, {"species": "MoMe3⁻", "spin": "quintet", "⟨S²⟩_in_ωB97M-V": 6.02, "spins_relaxed": ["singlet", "triplet", "quintet"], "electronic_energies_of_other_low_spins_over_this_one_eV": {"triplet": {"ωB97M-V": 0.12, "PBE0-D3(BJ)": 0.06, "r²SCAN-D4": -0.08, "B2GP-PLYP-D3(BJ)": 0.13, "note": "This is a mixture of spins (⟨S²⟩ is 2.37 in ωB97M-V), so the pure triplet's gap may differ much."}, "singlet": {"ωB97M-V": 0.53, "PBE0-D3(BJ)": 0.61, "r²SCAN-D4": 0.47, "B2GP-PLYP-D3(BJ)": 0.45, "note": "This is a mixture of spins (⟨S²⟩ is 1.01 in ωB97M-V), so the pure singlet's gap may differ much."}}, "starts_relaxed": {"by the learned potential": 48, "by DFT": 7}, "in_ωB97X-D3(BJ)": {"parts": [{"part": "Mo", "count": 1, "Hirshfeld_charge_e": 0.29, "Hirshfeld_spin": 3.62}, {"part": "Me", "count": 1, "distances_Å": {"Mo–C": 2.199}, "Hirshfeld_charge_e": -0.4, "Hirshfeld_spin": 0.12}, {"part": "Me", "count": 1, "distances_Å": {"Mo–C": 2.283}, "Hirshfeld_charge_e": -0.47, "Hirshfeld_spin": 0.12}, {"part": "Me", "count": 1, "distances_Å": {"Mo–C": 2.227}, "Hirshfeld_charge_e": -0.42, "Hirshfeld_spin": 0.13}], "angles_degrees": {"C–Mo–C": [87, 133, 140]}, "zero_point_energy_eV": 2.736, "atoms_Å": "Mo 0.000 0.000 0.000; C -1.724 -1.314 0.365; H -1.464 -2.137 1.064; H -2.076 -1.801 -0.568; H -2.595 -0.781 0.804; C 0.393 2.215 0.394; H -0.259 2.928 -0.151; H 1.428 2.403 0.025; H 0.390 2.524 1.459; C 1.020 -1.782 -0.863; H 1.049 -2.633 -0.150; H 0.490 -2.155 -1.765; H 2.070 -1.586 -1.171"}}], "notes_on_the_results": {"doubts": ["The methods disagree on the spin of MoMe3⁻: the triplet is lower in r²SCAN-D4, by up to 0.08 eV. The relaxed MoMe3⁻ is taken as the quintet in every method.", "The methods disagree on the spin of MoMe2⁻: the quartet is lower in ωB97M-V, by up to 0.02 eV. The relaxed MoMe2⁻ is taken as the sextet in every method.", "In ωB97M-V, MoMe3⁻ at the neutral's structure is a mixture of spins (⟨S²⟩ is 2.36, against 2.00 for a pure triplet), and no energy is corrected for that."]}, "run_times": ["ωB97X-D3(BJ) relaxations of a neutral species, with its vibrations, and its single points in four functionals and with spin–orbit coupling, and its ions at that structure, its Hartree–Fock orbitals and its dipole in small fields, in PySCF, 3 runs (4 to 13 atoms): 35 to 789 s each on 4 vCPUs (AMD EPYC).", "CCSD(T) in a quadruple-zeta basis, in PySCF, 6 runs (13 atoms): 724 to 1,183 s each on 16 vCPUs (AMD EPYC).", "search over the ions' shapes, conformers and spins, with the learned potential OrbMol-v2, 3 runs (4 to 13 atoms): 24 to 76 s each on 4 vCPUs (AMD EPYC).", "ωB97X-D3(BJ) relaxations of a cation, with its vibrations, and its single points in four functionals and with spin–orbit coupling, in PySCF, 3 runs (4 to 13 atoms): 17 to 966 s each on 4 vCPUs (AMD EPYC, Intel Xeon).", "ωB97X-D3(BJ) relaxations of an anion, with its vibrations, and its single points in four functionals and with spin–orbit coupling, in PySCF, 3 runs (4 to 13 atoms): 29 to 1,210 s each on 4 vCPUs (AMD EPYC, Intel Xeon).", "search over shapes, conformers and spins, with the learned potential OrbMol-v2 (9 atoms): 23 s on 4 vCPUs (AMD EPYC).", "CCSD(T) in a quadruple-zeta basis, in PySCF, 6 runs (9 atoms): 279 to 581 s each on 8 vCPUs (AMD EPYC, Intel Xeon).", "CCSD(T) in a quadruple-zeta basis, in PySCF, 3 runs (4 atoms): 9 to 14 s each on 4 vCPUs (AMD EPYC)."]}